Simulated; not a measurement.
{"formula": "ScMg", "space_group": "Pmmn", "property": "magnetic ordering temperature, exchange couplings and magnons", "method": {"name": "r²SCAN linear response, with a classical Monte Carlo", "program": "The DFT code and UppASD 6.0.2"}, "notes": ["The spins are turned slightly, with all the electrons free to relax, and the energy is mapped on E = −Σ J e·e over pairs of unit vectors, so a positive J favours parallel spins.", "The response is on a k-mesh of 512 points, with 92 empty bands and a smearing of 0.1 eV.", "The model leaves out anisotropy, which can hold a collinear order against a small gain.", "The Curie–Weiss temperature is much rougher than an ordering temperature, and can have the wrong sign where couplings compete.", "A coupling's neighbours are the number of such pairs that an atom of its first site has, on average.", "An element's sites are numbered as they come in the structure."], "caution": "Some of these results are doubtful; see the notes after them.", "values": {"curie_temperature_K": null, "mean_field_temperature_K": null, "curie_weiss_temperature_K": 48, "model_keeps_the_order": false, "magnon_bandwidth_meV": null, "mean_spins_with_what_they_induce_μB": {"Sc2": 0.55}, "chief_couplings": [{"pair": "Sc2–Sc2", "distance_Å": 3.41, "neighbours": 2, "J_meV": 3.86}, {"pair": "Sc2–Sc2", "distance_Å": 5.73, "neighbours": 4, "J_meV": 1.54}, {"pair": "Sc2–Sc2", "distance_Å": 6.17, "neighbours": 4, "J_meV": 0.27}, {"pair": "Sc2–Sc2", "distance_Å": 6.7, "neighbours": 4, "J_meV": -0.09}, {"pair": "Sc2–Sc2", "distance_Å": 8.25, "neighbours": 4, "J_meV": 0.22}, {"pair": "Sc2–Sc2", "distance_Å": 8.53, "neighbours": 4, "J_meV": -0.15}, {"pair": "Sc2–Sc2", "distance_Å": 10.29, "neighbours": 2, "J_meV": -0.54}]}, "structure": {"origin_choice": 2, "cell": {"a": 3.405, "b": 5.145, "c": 10.777}, "sites": [["Sc", "2a", 0.25, 0.25, 0.0355], ["Sc", "2b", 0.25, 0.75, 0.2242], ["Mg", "2a", 0.25, 0.25, 0.5219], ["Mg", "2b", 0.25, 0.75, 0.7163]], "relaxed_in": "r²SCAN", "starting_structure": "a calculated one from the Open Quantum Materials Database"}, "ground_state": {"method": "r²SCAN", "program": "dft", "energy_above_hull_meV_per_atom": 14, "magnetic_order": "ferromagnetic", "kind_of_order_is_decided_in_this_method": false}, "repeats": [{"of": "the spins' linear response", "report": ["It gave no result. No other code that we have gives this response for a metal."]}], "notes_on_the_results": {"notes": ["No d or f shell in it has a moment of over 0.25 μB, so the model takes the atoms with the largest moments for its spins. Such moments needn't act as rigid spins, so its temperatures may be far off.", "In this calculation it is a metal. The moment on Sc1 (0.10 μB) counts as induced, and not as a spin.", "All of one atom's couplings add up to: Sc2 +12.5 meV. The model fades them out between 7 and 14 Å, and each sum is of the faded ones, though the chief couplings are given whole.", "Cooled in UppASD, the model ends in a spiral or canted state, 0.69 meV per spin below this order. That gain is 9.9% of the cooled state's energy. In that state the Sc2–Sc2 pairs at 8.25 Å that are parallel in this order have a mean cosine of −0.84, and the Sc2–Sc2 pairs at 10.84 Å that are parallel in this order have a mean cosine of −0.65.", "In a classical Monte Carlo (UppASD) the cooled state orders at 28 K, against 54 K in mean field. Since that state isn't the collinear order that was calculated, neither of its temperatures is given as a value. Couplings from small turns may not hold so far from the calculated order, so they suggest only that turning some spins would lower it. Moments this small change their size as they turn, which the model leaves out, so the temperatures may be wrong by a factor of two or more.", "The remaining notes are on the crystal's structure and ground state.", "The crystal lies 14 meV per atom above another structure of this formula, one from the Materials Project in space group Pm-3m.", "The magnetic order is undecided, since the lowest states are too close to rank with confidence. DFT often gives a metal weak moments that the real one lacks, so this one's may not be real."]}, "run_times": {"this_property": ["r²SCAN single point (8 atoms, 80 k-points, spin-polarised, light settings): 7 s on 4 vCPUs (AMD EPYC).", "r²SCAN single point with exchange couplings (8 atoms, 512 k-points, spin-polarised): 21 min on 16 vCPUs (Intel Xeon).", "UppASD, classical Heisenberg Monte Carlo temperature scan with the model's ground state (2 spins and 122 couplings per cell, supercells of some thousands of spins): 67 s on 16 vCPUs (AMD EPYC).", "Together these used 5.9 vCPU-hours."]}}